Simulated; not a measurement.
{"formula": "NaHg2Br", "space_group": "Cmcm", "property": "band gap", "method": {"name": "HSE06, without phonons or spin–orbit coupling, but for the values that name the coupling", "program": "dft", "known_error": "In our tests HSE06 closed several narrow gaps, of up to 0.3 eV, and an optical one of 0.75 eV. A zero can also be false where the real crystal has a lower symmetry."}, "notes": ["The calculation keeps the crystal's symmetry, so it could miss a gap that needs orbitals or charges to order, or atoms to pair."], "structure": {"cell": {"a": 4.197, "b": 25.038, "c": 4.099}, "sites": [["Na", "4c", 0, 0.1924, 0.25], ["Hg", "4c", 0, 0.5502, 0.25], ["Hg", "4c", 0, 0.9318, 0.25], ["Br", "4c", 0, 0.3097, 0.25]], "relaxed_in": "r²SCAN+rVV10", "starting_structure": "a calculated one from the Alexandria database"}, "values": {"band_gap_eV": 0.0, "band_gap_with_spin_orbit_eV": 0.0}, "ground_state": {"method": "r²SCAN+rVV10", "program": "dft", "energy_above_hull_meV_per_atom": 92, "band_gap_eV": 0.0, "band_gap_with_spin_orbit_eV": 0.0, "magnetic_order": "none"}, "notes_on_the_results": {"notes": ["When HSE06 is made self-consistent with spin–orbit coupling, there is still no gap.", "The remaining notes are on the crystal's structure and ground state.", "The crystal's relaxation began in space group P2_1/m with 8 atoms in the primitive cell, and ended within 0.03 Å of the higher symmetry of space group Cmcm."]}, "run_times": {"this_property": ["HSE06 single point with band energies (8 atoms, 80 k-points, bands at 6 k-points): 31 s on 16 vCPUs (Intel Xeon).", "r²SCAN+SOC single point with band energies (8 atoms, 120 k-points, with a search for the band edges over many further k-points): 17 s on 16 vCPUs (Intel Xeon).", "HSE06+SOC single point with band energies (8 atoms, 80 k-points, bands at 2 k-points): 4.2 min on 32 vCPUs (Intel Xeon).", "r²SCAN single point (8 atoms, 50 k-points): 11 s on 4 vCPUs (Intel Xeon).", "r²SCAN single point (8 atoms, 432 k-points): 21 s on 16 vCPUs (Intel Xeon).", "r²SCAN single point with band energies (8 atoms, 210 k-points, bands at 276 k-points): 14 s on 16 vCPUs (Intel Xeon).", "Together these used 2.6 vCPU-hours."]}}